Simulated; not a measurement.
{"step": "AlCpI2* → AlI2* + (Cp)*", "abbreviations": {"Cp": "cyclopentadienyl, C5H5"}, "face": "η₂-CuAl(001)", "about": "Part of a network of reactions for the thermal atomic layer deposition of CuAl on itself. The slab was cut from the crystal at rev-vdW-DF2's lattice (a = 12.064, b = 4.085, c = 6.914 Å), and is 11.3 Å thick, with its lowest 70% of atoms held and Al and Cu outermost. That cell is monoclinic, with β = 124.9°. In rev-vdW-DF2 it had the lowest surface energy of 43 endings of 6 low-index faces that aren't polar, each in its smallest cell, at chemical potentials midway between those of the film's equilibria with its two neighbouring solids. In rev-vdW-DF2's tests of this slab with Cl, CO and an adatom, a finer k-mesh than the energies' moved an energy of adsorption by up to 0.02 eV (1.6%), a wider cell (where the site was the same) by 0.01 eV (1.1%), and more held layers by 0.05 eV (3.6%), where the percentages are of those energies' mean size. The film is taken to be this form of the crystal, though it may grow in another, or be amorphous.", "method": "Plane-wave PAW DFT in our DFT code. rev-vdW-DF2 made the structures and vibrations, from starts that learned potentials proposed, and r²SCAN+rVV10, optB88-vdW and RPBE are single points on those structures. optB88-vdW is close kin to rev-vdW-DF2, so their agreement shows little, and RPBE has no dispersion, so it binds large fragments too weakly. A star marks what is adsorbed. Each fragment is alone in its cell on a clean face, where a film that grows is crowded and rough. Energies are electronic, with no zero-point energy unless they say so. The slab is Al60Cu55, with its lowest 80 atoms held, in a cell of 1.23 nm² by 30 Å, with a dipole correction. Its k-mesh is 2×2 shifted for structures and 3×3 shifted for energies, which are extrapolated from a Gaussian smearing of 0.2 eV. Each energy had a search for lower electronic states. rev-vdW-DF2's also tested for a magnet, and the other methods have spin only where it found one. Wavenumbers are with the slab held still, so by the reduced mass the stretch of a bond to one of its atoms is too low, by up to about half where that atom is much the lighter. Reactants and products are each at their lowest found, and apart, from runs that aren't among those timed here. Free molecules and solids were relaxed in rev-vdW-DF2 too, in cells and meshes of their own, and each method has one cutoff for them and the slab. Atoms count as bonded within 1.22 times the sum of their covalent radii plus 0.1 Å, and hollows of different stacking aren't told apart.", "search": "The learned potential PET-MAD began 32 scans, and refined the lowest, which it also tried at 24 other places. Another learned potential climbed from 32 copies of the lowest tops. DFT tried 2 of the lowest paths, and a lower one may exist. Moves between sites and conformers are taken to be faster than the step. One calculator jumped between all these structures, which is the likely cause of any warning on its trajectory's energy.", "known_errors": ["Against 15 barriers of small molecules on Ru, Rh, Ir and NiAl, derived from measurements (three are those of functionals that match molecular beams, one of them RPBE), the mean absolute error was 0.41 eV (46% of the mean size) in rev-vdW-DF2, 0.50 (55%) in r²SCAN+rVV10, 0.35 (39%) in optB88-vdW and 0.16 (18%) in RPBE. On average rev-vdW-DF2 put the 7 from the gas 0.56 eV (77%) too low, the 5 splittings on the surface 0.29 eV (31%) too low and the 3 recombinations 0.28 eV (22%) too high. In rev-vdW-DF2, 29 differences between them of over 0.2 eV (0.87 on average) were 58% off, and 86% had the right sign. So rev-vdW-DF2 missed our pass mark (0.2 eV and 25%, with differences under 50% off and 85% right in sign). RPBE met it. Trends between faces are barely tested. No measured case had a halogen, a precursor or a large ligand, or was on Mo or a silicide.", "In all 26 whole reactions that were checked against tabulated enthalpies (of metal halides, carbonyls and RuO₄), all four methods put the way from the gaseous precursor to the film too far uphill, by a mean 1.6 to 1.9 eV a molecule (47% to 57% of the mean size). Their spread doesn't show this error, and how it's shared among the steps is unknown.", "A random 162 steps were searched again on PET-MAD alone, about three times as hard and from another seed. In rev-vdW-DF2 its top was over 0.1 eV lower (about 14% of a typical barrier) in 24, and that much higher in 11. Only 10 of the lower ones were converged saddles that lead to the products, and those were at most 0.5 eV lower.", "As a test of the program alone, VASP made r²SCAN+rVV10 single points on the same structures for 1099 steps of smaller fragments without spin. Its barriers differed from our DFT code's by a mean 0.004 eV (0.6% of their mean size), and by at most 0.03."], "outcome": "The top is a saddle that was converged on DFT's forces, with a negative curvature along its mode. DFT relaxations from its two sides gave the structures before and after it. Those could stop at 0.05 eV/Å, so either may be a shelf and no true minimum.", "top_above_the_reactants_eV": {"r²SCAN+rVV10": 0.9, "optB88-vdW": 1.06, "RPBE": 1.03}, "top_above_the_free_molecule_eV": {"r²SCAN+rVV10": -1.73, "optB88-vdW": -1.79, "RPBE": 0.0, "signs": "too near zero to tell"}, "reaction_energy_eV": {"rev-vdW-DF2": 0.18, "r²SCAN+rVV10": 0.19, "optB88-vdW": 0.23, "RPBE": -0.02, "range": "0.25 eV, 161% of their mean size (0.05 eV without RPBE)", "signs": "too near zero to tell"}, "rates": {"about": "By transition-state theory, at kT/h over the highest in free energy of the top and the two sides, with no tunnelling, diffusion or count of equivalent paths. Where two fragments meet, a constant is per site, and is to be multiplied by both coverages. The adsorbate's atoms vibrate harmonically on a rigid slab, with imaginary modes and those under 50 cm⁻¹ raised to that, which understates the entropy of what is loosely bound.", "°C": [200, 300, 400], "forward": {"rev-vdW-DF2_zero_point_change_to_the_top_eV": -0.03, "rev-vdW-DF2_prefactor_over_the_top_at_300_°C_per_s": "1.0e+13", "log10_rate_constant_per_s": {"rev-vdW-DF2": [3.0, 4.8, 6.0], "r²SCAN+rVV10": [3.7, 5.4, 6.5], "optB88-vdW": [1.9, 3.9, 5.3], "RPBE": [2.3, 4.2, 5.6], "range": [1.8, 1.5, 1.2], "range_without_RPBE": [1.8, 1.5, 1.2]}}, "backward": {"rev-vdW-DF2_zero_point_change_to_the_top_eV": -0.04, "rev-vdW-DF2_prefactor_over_the_top_at_300_°C_per_s": "2.5e+11", "log10_rate_constant_per_s": {"rev-vdW-DF2": [3.5, 4.9, 5.8], "r²SCAN+rVV10": [4.3, 5.5, 6.4], "optB88-vdW": [3.0, 4.4, 5.4], "RPBE": [0.7, 2.6, 3.9], "range": [3.6, 2.9, 2.5], "range_without_RPBE": [1.3, 1.1, 1.0]}}, "from_the_gas": {"about": "Of an ideal gas that is trapped at every collision, and then either leaves or takes this step, on 15 sites a nm².", "collisions_per_site_and_s_at_10_Pa": [4300.0, 3900.0, 3600.0], "log10_chance_per_collision": {"rev-vdW-DF2": [0.0, 0.0, 0.0], "r²SCAN+rVV10": [0.0, 0.0, 0.0], "optB88-vdW": [0.0, 0.0, 0.0], "RPBE": [-6.1, -6.0, -6.0], "range": [6.1, 6.0, 6.0], "range_without_RPBE": [0.0, 0.0, 0.0]}}}, "in_rev-vdW-DF2": {"apart": {"AlCpI2*": "Al to 2 Al and 1 Cu; C to 1 Al (×4); I to 1 Al (×2)", "AlI2*": "Al to 3 Al and 2 Cu; I to 1 Al (×2)", "(Cp)*": "C to 1 Al"}, "along_the_path": {"before": {"eV_against_the_top_on_the_structures_mesh": -0.9, "parting_Al1–C8_Å": 1.98, "bonded": "Al to 2 Al and 1 Cu; C to 1 Al (×4); I to 1 Al (×2)"}, "top": {"eV_against_the_top_on_the_structures_mesh": 0.0, "parting_Al1–C8_Å": 2.53, "bonded": "Al to 2 Al and 2 Cu; C to 1 Al (×2); C to 1 Cu; I to 1 Al (×2)"}, "after": {"eV_against_the_top_on_the_structures_mesh": -0.4, "parting_Al1–C8_Å": 3.7, "bonded": "Al to 3 Al and 2 Cu; C to 1 Al (×2); C to 1 Cu; I to 1 Al (×2)"}}, "at_the_top": {"bonds_to_the_slab_Å": {"Al1–Cu(s)": [2.32, 2.7], "Al1–Al(s)": [2.79, 2.8], "C6–Al(s)": [2.06], "C8–Cu(s)": [2.18], "C10–Al(s)": [2.05], "I12–Al(s)": [3.21], "I13–Al(s)": [3.23]}, "own_bonds_Å": {"C2–C4": 1.37, "C4–C6": 1.48, "Al1–C8": 2.53, "C6–C8": 1.55, "C2–C10": 1.48, "C8–C10": 1.55, "Al1–I12": 2.58, "Al1–I13": 2.58}, "bader_charge_e": -1.23, "bader_charges_e": {"Al1": 1.7, "C2": -0.15, "C4": -0.15, "C6": -0.53, "C8": -0.31, "C10": -0.53, "I12": -0.7, "I13": -0.69}, "work_function_eV": {"clean": 4.09, "with_it": 4.17}, "d_band_centre_of_the_bonded_atoms_when_clean_eV": -3.68, "largest_move_of_a_slab_atom_Å": 0.34, "wavenumbers_cm-1": "86i 24 36 36 51 64 97 105 119 198 243 310 317 340 343 513 566 682 736 763 793 833 895 899 941 994 997 1051 1083 1119 1198 1233 1317 1476 2848 2950 2952 3064 3082", "structure_Å": "Al1 0.00 0.00 1.57; C2 1.84 4.46 2.27; H3 1.75 5.52 2.51; C4 3.02 3.76 2.27; H5 4.00 4.19 2.51; C6 2.81 2.32 2.04; H7 3.34 1.67 2.76; C8 1.27 2.14 2.03; H9 0.95 1.61 2.95; C10 0.68 3.58 2.04; H11 -0.14 3.73 2.76; I12 1.55 -1.59 2.89; I13 -2.13 0.59 2.90; Cu(s) -0.32 -0.55 -1.05; Al(s) 2.02 -0.80 -0.19; Al(s) -1.67 1.38 -0.20; Cu(s) 0.87 1.46 -0.01; Al(s) 3.41 1.69 0.17; Al(s) -0.16 3.80 0.17"}}, "notes": ["No barrier was sought between the gas and its adsorbed state."], "doubts": ["Some of these results are doubtful; see the notes after them."], "notes_on_the_results": {"doubts": ["AlCpI2* has a ring that lies on the slab, and holds its Al by only one carbon, so it's well on the way to splitting."]}, "run_times": ["a search for a fragment's poses with the learned potential PET-MAD (128 atoms): 1,232 s on 16 vCPUs (AMD EPYC).", "a search for a step's saddles with the learned potential PET-MAD (128 atoms): 1,275 s on 16 vCPUs (AMD EPYC).", "rev-vdW-DF2 search for a saddle and its ends in our DFT code, with the learned potential PET-MAD choosing the steps, 2 runs (128 atoms): 1,275 to 1,720 s each on 16 vCPUs (AMD EPYC, Intel Xeon).", "rev-vdW-DF2 relaxation of a slab in our DFT code (115 atoms): 109 s on 16 vCPUs (Intel Xeon).", "rev-vdW-DF2 single point on a slab in our DFT code, with a search for lower electronic states, 3 runs (115 to 128 atoms): 36 to 552 s each on 16 vCPUs (AMD EPYC).", "r²SCAN+rVV10 single point on a slab in our DFT code, with a search for lower electronic states, 2 runs (115 to 128 atoms): 228 to 235 s each on 16 vCPUs (AMD EPYC).", "optB88-vdW single point on a slab in our DFT code, with a search for lower electronic states, 2 runs (115 to 128 atoms): 72 to 135 s each on 16 vCPUs (AMD EPYC, Intel Xeon).", "RPBE single point on a slab in our DFT code, with a search for lower electronic states, 2 runs (115 to 128 atoms): 74 to 85 s each on 16 vCPUs (AMD EPYC).", "searches for saddles and their ends with a learned potential, and not DFT (128 atoms): 10 s on one shared H100.", "rev-vdW-DF2 force constants of an adsorbate by finite differences in our DFT code, 3 runs (128 atoms): 574 to 1,305 s each on 16 vCPUs (AMD EPYC, Intel Xeon)."]}